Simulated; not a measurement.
{"formula": "GaO", "space_group": "Imm2", "property": "elastic stiffness", "method": {"name": "r²SCAN, from the stresses under strains of about 1% with the atoms relaxed, at 0 K", "program": "dft", "known_error": "In our tests of r²SCAN on semiconductors and insulators without moments, the bulk modulus was typically 6% from the measured one (167 crystals), and the shear modulus 4%, mostly too high (57)."}, "notes": ["The constants are the independent ones, in Voigt's notation, with x along a and y in the plane of a and b.", "The first three moduli are a polycrystal's, as Hill's means of Reuss's and Voigt's bounds, and they give the sound speeds and the Debye temperature. The hydrostatic bulk modulus is a single crystal's, in the limit of zero pressure. The minimum conductivity is Cahill's estimate of what vibrations alone would carry in the same solid fully disordered, at high temperature, and isn't the crystal's.", "An elastically stable crystal can still have unstable vibrations.", "The remaining notes are on the crystal's structure and ground state.", "The crystal lies 37 meV per atom above another structure of this formula, one from our own calculations in space group Pbca.", "The gap in r²SCAN is typically 20 to 30% too narrow, by our tests."], "structure": {"cell": {"a": 3.082, "b": 8.15, "c": 4.87}, "sites": [["Ga", "4d", 0, 0.1488, 0], ["O", "4d", 0, 0.2507, 0.3504]], "relaxed_in": "r²SCAN", "starting_structure": "a calculated one from the Alexandria database"}, "values": {"bulk_modulus_GPa": 76.5, "shear_modulus_GPa": 43.6, "young_modulus_GPa": 110, "poisson_ratio": 0.26, "elastically_stable": true, "elastic_constants_GPa": {"C11": 214, "C12": 24.5, "C13": 67.0, "C22": 113, "C23": 44.1, "C33": 118, "C44": 38.5, "C55": 62.9, "C66": 29.0}, "density_g_per_cm3": 4.65, "hydrostatic_bulk_modulus_GPa": 73.4, "bulk_modulus_bounds_GPa": [73.4, 79.6], "shear_modulus_bounds_GPa": [40.6, 46.7], "universal_anisotropy_index": 0.83, "bulk_over_shear_modulus": 1.75, "young_moduli_along_x_y_z_GPa": [176, 96.6, 84.5], "linear_compressibilities_along_x_y_z_per_TPa": [2.47, 6.48, 4.67], "longitudinal_sound_speed_km_per_s": 5.38, "transverse_sound_speed_km_per_s": 3.06, "mean_sound_speed_km_per_s": 3.4, "debye_temperature_K": 408, "minimum_lattice_thermal_conductivity_W_per_m_K": 1.0}, "ground_state": {"method": "r²SCAN", "program": "dft", "energy_above_hull_meV_per_atom": 37, "magnetic_order": "none"}, "run_times": {"this_property": ["r²SCAN relaxation in a fixed cell for the elastic constants, 7 runs (4 atoms, 300 k-points): from 4 s (1 step) to 33 s (5 steps) on 4 vCPUs, summing to 2.1 min."]}}